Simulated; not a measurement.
{"formula": "Ta2NbC3", "space_group": "Immm", "property": "electric field gradients and quadrupole couplings", "method": {"name": "r²SCAN", "program": "dft", "known_error": "In our tests on 74 crystals, 83 quadrupole couplings of various elements lay typically 10% from the measured ones, and within 25% four times in five, though small ones can be far off."}, "notes": ["The gradients are for atoms at rest. Vzz is the tensor's principal value of largest size. A coupling is the size of eQVzz/h, for the isotope's tabulated quadrupole moment Q (Stone, IAEA, INDC(NDS)-0833, 2021). A site's number counts its element's sites in the structure's order.", "Spin–orbit coupling is left out, which can move the gradients at and beside Ta. In our tests it moved some heavy elements' by next to nothing, and Bi's in Bi₂Se₃ by over half."], "caution": "Some of these results are doubtful; see the notes after them.", "structure": {"cell": {"a": 3.159, "b": 4.468, "c": 9.486}, "sites": [["Ta", "4i", 0, 0, 0.3349], ["Nb", "2a", 0, 0, 0], ["C", "2d", 0.5, 0, 0.5], ["C", "4j", 0.5, 0, 0.1697]], "relaxed_in": "r²SCAN", "starting_structure": "a calculated one from the Alexandria database"}, "values": {"sites": {"Ta": {"Vzz_1e21_V_per_m2": 1.61, "asymmetry": 0.12, "isotope": "181Ta", "quadrupole_coupling_size_MHz": 123, "highest_NQR_line_MHz": 26.3}, "Nb": {"Vzz_1e21_V_per_m2": -1.49, "asymmetry": 0.14, "Vzz_axis": "along b (towards a neighbouring C)", "isotope": "93Nb", "quadrupole_coupling_size_MHz": 11.5, "highest_NQR_line_MHz": 1.91}, "C1": {"Vzz_1e21_V_per_m2": 0.17, "asymmetry": 0.84}, "C2": {"Vzz_1e21_V_per_m2": -0.11, "asymmetry": 0.62}}}, "ground_state": {"method": "r²SCAN", "program": "dft", "energy_above_hull_meV_per_atom": 13, "magnetic_order": "none"}, "notes_on_the_results": {"notes": ["By Löwdin's projections, Nb's d orbitals hold 3.95 electrons, and dxy + dx²−y² − (dxz + dyz)/2 − dz² is −0.03, with z along the axis of Vzz. These counts move charge from anions to cations, so they compare only between sites with like neighbours, and to about 0.03 electron. A positive imbalance makes Vzz more positive, but uneven p orbitals, which aren't counted, often outweigh it.", "At Ta, C1 and C2, a coarser mesh of k-points may change the gradient by up to a quarter, or by 0.04 × 10²¹ V/m² where it is small.", "Where the asymmetry is near 1, Vzz's sign and axis say little."]}, "run_times": {"this_property": ["r²SCAN single point with electric field gradients (6 atoms, 6,000 k-points): 10 s on 16 vCPUs (AMD EPYC).", "r²SCAN single point with electric field gradients (6 atoms, 2,880 k-points): 16 s on 4 vCPUs (AMD EPYC).", "r²SCAN single point (6 atoms, 1,296 k-points): 11 s on 4 vCPUs (AMD EPYC).", "Together these used 4.5 vCPU-minutes."]}}